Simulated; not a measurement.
{"material": "amorphous Hf₆₆Ta₂₁Si₁₃ oxide", "nominal_atomic_percent": {"Hf": 21.26, "O": 67.79, "Si": 4.19, "Ta": 6.76}, "how_its_cells_were_made": "The learned potential PET-MAD-S 1.6 cooled 6 melts of about 99 atoms (starting temperature 4100 to 4500 K) at 91 to 98 K/ps, with its pressure corrected to DFT's, to 45% of their starting temperature, and then to 300 K in a few ps. VASP, in r²SCAN+rVV10 without spin, then relaxed each glass's atoms and volume at 0 K. Springs kept the hot anions from pairing. So fast a quench leaves more disorder than a real glass has, and the composition may really crystallise or unmix.", "cell": "Number 5 of 6. One cell's values scatter about the glass's.", "atoms_in_the_cell": {"Hf": 21, "O": 70, "Si": 4, "Ta": 8}, "structure": {"method": "A learned potential's quench, last relaxed in r²SCAN+rVV10 by our DFT code.", "cubic_cell_side_angstrom": 11.2, "positions_angstrom": {"Hf": [[8.31, 4.0, 0.11], [5.26, 2.71, 9.17], [8.51, 9.73, 1.57], [8.61, 8.01, 4.48], [1.38, 1.71, 9.09], [11.03, 10.07, 8.25], [3.32, 7.19, 6.6], [4.7, 5.09, 4.72], [10.71, 0.15, 3.51], [10.7, 1.9, 6.14], [6.08, 5.69, 7.78], [6.33, 7.25, 10.96], [7.38, 1.14, 11.04], [8.26, 4.27, 5.55], [3.97, 7.3, 2.56], [5.71, 9.38, 6.6], [5.66, 1.31, 5.64], [2.59, 10.62, 6.85], [11.13, 3.46, 2.83], [10.64, 0.71, 0.25], [3.46, 1.52, 0.4]], "O": [[5.46, 10.51, 4.88], [9.08, 1.7, 7.35], [0.41, 4.81, 4.22], [8.32, 6.83, 2.95], [10.73, 7.36, 1.25], [3.58, 3.55, 0.73], [4.1, 5.32, 6.59], [5.01, 4.6, 8.99], [1.07, 6.26, 10.19], [4.42, 10.36, 8.05], [10.79, 10.14, 1.47], [1.1, 10.08, 3.61], [9.33, 2.21, 11.09], [7.14, 3.18, 10.03], [3.44, 0.79, 5.52], [5.81, 6.19, 3.24], [2.61, 7.88, 8.47], [9.73, 5.16, 10.21], [3.3, 2.13, 9.49], [6.48, 5.15, 5.75], [2.31, 8.58, 10.78], [9.09, 10.29, 7.88], [8.71, 0.59, 2.83], [3.66, 9.12, 6.03], [7.31, 8.47, 5.85], [7.43, 2.66, 1.48], [9.68, 9.39, 3.4], [4.7, 6.86, 0.83], [7.2, 9.26, 3.23], [1.52, 6.47, 6.18], [10.31, 4.02, 6.31], [7.28, 0.71, 9.11], [0.14, 3.32, 8.69], [3.92, 6.96, 4.64], [3.74, 10.8, 11.11], [2.01, 3.14, 2.76], [7.79, 8.27, 0.55], [5.27, 8.7, 10.05], [4.18, 3.05, 4.5], [4.44, 9.27, 2.52], [2.03, 10.74, 8.83], [1.1, 1.2, 7.1], [10.64, 6.13, 7.62], [7.04, 6.39, 9.36], [11.01, 1.61, 2.08], [6.69, 10.9, 1.29], [0.89, 9.66, 6.65], [9.99, 4.49, 1.49], [7.27, 2.48, 5.21], [1.41, 1.46, 11.15], [7.2, 5.48, 1.02], [1.96, 7.69, 2.45], [5.28, 7.52, 7.39], [10.93, 0.49, 9.46], [10.06, 0.28, 5.33], [3.5, 0.94, 2.49], [5.37, 1.62, 10.98], [9.08, 6.17, 5.4], [9.57, 2.85, 4.11], [6.92, 0.04, 6.71], [8.86, 10.91, 11.18], [10.93, 7.53, 4.34], [7.6, 4.32, 3.44], [1.28, 4.91, 1.32], [3.46, 5.24, 2.87], [0.91, 1.73, 4.44], [6.1, 1.23, 3.45], [8.15, 4.55, 7.64], [0.08, 8.48, 9.33], [5.36, 2.29, 7.27]], "Si": [[8.15, 0.41, 7.78], [1.49, 7.76, 9.66], [2.73, 4.29, 1.82], [7.22, 5.71, 2.64]], "Ta": [[3.67, 9.59, 9.77], [11.07, 5.81, 0.39], [2.84, 1.79, 3.99], [7.77, 2.16, 3.26], [5.78, 10.43, 2.97], [0.39, 8.58, 2.77], [11.09, 5.98, 5.55], [9.98, 4.6, 8.29]]}}, "density": {"method": "The volume that VASP's r²SCAN+rVV10 gave after the learned potential's quench.", "known_error": "It was 4% from the measured density (root mean square) in 45 oxide glasses and dense films.", "g_per_cm3": 7.6}, "thermal_conductivity": {"method": "Calculated by the harmonic theory of Allen and Feldman, in r²SCAN+rVV10 without spin, by our plane-wave PAW DFT code. That relaxed the cell's atoms again at its volume, to 0.003 eV/Å, and found its force constants by perturbation theory, at 500 eV and Γ. They were interpolated to 4×4×4 wavevectors, with the long-ranged forces of the Born charges. A mode's diffusivity sums its couplings to the others by the heat flux, and we gave that sum's delta function a Gaussian's standard deviation of 1.1 meV, which is four spacings of the lower half of the modes. The modes have Bose–Einstein statistics, and the structure is frozen at every temperature. Anharmonicity, the long free paths of sound waves, any electrons' heat and a film's interfaces are left out.", "known_error": "It usually reads low, and it failed its check on films. For about 55 bulk oxide glasses at room temperature, it gave a median 0.8 of the measured value, and 0.65 to 1.1 for eight in ten. About a quarter of those were measured as diffusivities, which we multiplied by our own heat capacities. For 19 oxide and nitride films the median was 0.8 too, but that range was 0.5 to 1.6, and it predicted the changes between one laboratory's films no better than assuming none. In–Zn and In–Ga–Zn oxides read 0.45 to 0.75, and no oxide of Hf or Zr could be checked. Other temperatures are nearly unchecked, and the cold values can be much lower still, as Si₃N₄'s was at 100 K.", "at_300_k_w_per_m_k": 0.643, "along_x_y_and_z_at_300_k_w_per_m_k": [0.668, 0.628, 0.634], "by_temperature_w_per_m_k": {"100 K": 0.337, "150 K": 0.448, "200 K": 0.532, "250 K": 0.595, "300 K": 0.643, "400 K": 0.707, "500 K": 0.745, "600 K": 0.768}}, "dielectric_response": {"method": "Perturbation theory in r²SCAN+rVV10 by our DFT code, on a shifted 2×2×2 mesh, with the ions' part from the harmonic modes at Γ. One soft mode can dominate that part in a cell.", "known_error": "These weren't themselves checked against measurements. In 356 oxide cells both constants were a median 2% above those of a method in VASP, whose static constant erred by about 25% against measured oxides. That one was 1.6 to 1.8 times too high for five of nine films with much La or Zr, and only 0.4 to 0.6 of the four highest measured constants, those of Nb₂O₅, SrTa₂O₆, LaLuO₃ and a bismuth borate.", "electronic_dielectric_constant": 3.83, "static_dielectric_constant": 13.9, "mean_born_charges_e": {"Hf": 4.92, "O": -2.32, "Si": 3.65, "Ta": 5.53}}, "run_times": ["r²SCAN+rVV10 relaxation, perturbation theory with a field and Allen–Feldman sums in our DFT code (103 atoms): 839 s on 16 vCPUs (AMD EPYC)."]}